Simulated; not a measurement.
{"formula": "K2Li2NpO4", "space_group": "C2/m", "property": "electric field gradients and quadrupole couplings", "method": {"name": "r²SCAN+U (U = 1 eV on Np)", "program": "dft", "known_error": "In our tests on 74 crystals, none a known magnet or with a U, 83 quadrupole couplings lay typically 10% from the measured ones, but small ones can be far off, and in four salts with nearly degenerate d orbitals Fe's Mössbauer splittings were mostly 1.6 to 3 times too large."}, "notes": ["The gradients are for atoms at rest. Vzz is the tensor's principal value of largest size. A coupling is the size of eQVzz/h, for the isotope's tabulated quadrupole moment Q (Stone, IAEA, INDC(NDS)-0833, 2021). A site's number counts its element's sites in the structure's order.", "Spin–orbit coupling is left out, which can move the gradients at and beside Np. In our tests it moved some heavy elements' by next to nothing, and Bi's in Bi₂Se₃ by over half.", "The gradients are those of the magnetic state, whose order, uneven filling of the orbitals or slight distortion can give a site a gradient or an asymmetry that the structure's symmetry forbids. Where it makes a site's atoms differ, the largest is given. An NQR line leaves out the hyperfine field of that order, which would split it.", "The remaining notes are on the crystal's structure and ground state.", "The ground state's moments on neptunium are the spins alone, without the orbital moments that spin–orbit coupling brings. The real moments on neptunium, and their order, may be quite different, or they may vanish.", "With spin–orbit coupling a gap in r²SCAN+U is usually too narrow, so it needn't be nearer the real one than the gap without.", "r²SCAN+U can choose the wrong magnetic order, or give one to a crystal that really has none."], "caution": "The crystal's structure or ground state is in some doubt; see the notes after the results.", "structure": {"cell": {"a": 12.417, "b": 3.49, "c": 6.46, "beta": 112.38}, "sites": [["K", "4i", 0.1399, 0, 0.5694], ["Li", "4i", 0.3165, 0, 0.0202], ["Np", "2a", 0, 0, 0], ["O", "4i", 0.1941, 0, 0.1359], ["O", "4i", 0.4828, 0, 0.2153]], "relaxed_in": "r²SCAN+U (U = 1 eV on Np)", "starting_structure": "a calculated one from the Alexandria database"}, "values": {"sites": {"K": {"Vzz_1e21_V_per_m2": 1.57, "asymmetry": 0.6, "isotope": "39K", "quadrupole_coupling_size_MHz": 2.29, "highest_NQR_line_MHz": 1.21}, "Li": {"Vzz_1e21_V_per_m2": 0.096, "asymmetry": 0.06, "Vzz_axis": "at 77° to its shortest bond (to O)", "isotope": "7Li", "quadrupole_coupling_size_MHz": 0.093, "highest_NQR_line_MHz": 0.046}, "Np": {"Vzz_1e21_V_per_m2": null}, "O1": {"Vzz_1e21_V_per_m2": 0.81, "asymmetry": 0.51, "isotope": "17O", "quadrupole_coupling_size_MHz": 0.502, "highest_NQR_line_MHz": 0.144}, "O2": {"Vzz_1e21_V_per_m2": 0.35, "asymmetry": 0.66, "isotope": "17O", "quadrupole_coupling_size_MHz": 0.214, "highest_NQR_line_MHz": 0.06}}}, "ground_state": {"method": "r²SCAN+U", "program": "dft", "energy_above_hull_meV_per_atom": 27, "magnetic_order": "ferromagnetic", "kind_of_order_is_decided_in_this_method": false}, "notes_on_the_results": {"notes": ["In 10²¹ V/m², Vzz comes out as +50.3 (asymmetry 0.01) at Np. That isn't given as a value, since the f shell may be partly filled, and this calculation can't be relied on for which of its orbitals are filled.", "The remaining notes are on the crystal's structure and ground state.", "The magnetic order is undecided, since the lowest states are too close to rank with confidence.", "The electrons with a U may settle in several states, and this is the lowest that a search found in this cell."]}, "run_times": {"this_property": ["r²SCAN+U single point with electric field gradients (9 atoms, 360 k-points, spin-polarised): 22 s on 16 vCPUs (Intel Xeon)."]}}